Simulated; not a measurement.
{"material": "amorphous SiO₂/largely crystalline HfO₂ with an oxide layer of 50% Ge and 50% V, at 3.6×10¹⁴ cations/cm²", "family": "thinner and thicker dipole layers between amorphous silica and largely crystalline hafnia", "design": {"dopant": "V", "codopant": "Ge", "share": 50, "cations": 4}, "added_cations_1e14_per_cm2": {"Ge": 1.81, "V": 1.81}, "method": "Learned potentials made this structure. NEP89 quenched the two films, and PET-MAD relaxed them, and then, with every mass set to 25 u, melted the middle of the stack at 5000 K, held it at 3200 K for 4.5 ps, cooled it to 1400 K in 9 ps and then to 100 K, and relaxed it. r²SCAN at 500 eV (PAW, Γ point, dipole correction) then relaxed it for up to 12 steps, towards 0.12 eV/Å. Atoms tagged 0 stayed where the potentials put them, and those tagged 2 moved as one body. The undoped stacks' and crystalline oxides' values were calculated beforehand in the DFT code, with the same PAW files. A threshold shift is the vacuum step of a blank, which is the same stack with a layer of HfO₂, less this stack's. The blank's layer has as many cations as this one. What HSE06 adds to the blank is taken from a blank with eight. No cell was tested for whether bonds still join the silica to the hafnia.", "check_against_measurements": "At this dose the method failed its check. With La, Al and Y, mean shifts from the blank were 0.165 V off, where predicting no shift gives 0.166, though the three came out in the measured order. From the stack with no layer, which wasn't the check's zero, they were 0.05 V off. The measured values were interpolated or scaled from other doses, and the other elements and quantities are unchecked at this one. No measured shift was compared for Ge. No measured shift was compared for V.", "limits": "There is no silicon channel, gate metal or fixed charge, and the layer was put at the interface by hand. The potentials have no explicit long-range electrostatics. PET-MAD's energies favour large dipoles more than r²SCAN's do, so it probably exaggerates differences between layers. The slab's free faces can set its gap. The melt's height is fixed by an assumed volume for each oxide, which the added thickness mostly repeats.", "note": "This is one small glass. Its step scatters from glass to glass by 0.6 to 1.2 V, depending on the layer, so only the mean of many is a prediction. A state's shares are as the DFT code divides it among the atoms, and another division would give other shares.", "zero_of_the_shifts": "The blank only adds HfO₂ to HfO₂, which should shift nothing, yet its vacuum step lies 0.21 ± 0.05 V from that of the stack with no layer, for an unknown cause. So the zero of these shifts is unsure by about that much, and those from the blank were mostly more negative than the measured ones. This layer's mean shift is negative from the blank and positive from the stack with no layer, so the calculation doesn't show which way it moves a threshold.", "threshold_shift_of_all_cells_V": {"mean": -0.14, "standard_error": 0.072, "cells": 121, "mean_from_the_stack_with_no_layer": 0.063}, "r2SCAN": {"vacuum_step_hafnia_less_silica_eV": -0.468, "slab_gap_eV": 3.178, "highest_filled_state_shares": {"O": 0.96, "Si": 0.0, "Hf": 0.04, "Ge": 0.0, "V": 0.0}, "lowest_empty_state_shares": {"O": 0.26, "Si": 0.0, "Hf": 0.05, "Ge": 0.01, "V": 0.67}, "threshold_shift_V": -0.452, "largest_force_left_eV_per_angstrom": 0.111, "dopants": {"Ge": {"effective_coordination_number": 3.85, "oxygen_bond_angstrom": 1.772, "share_of_its_oxygens_on_Si": 0.33, "share_of_its_oxygens_on_Hf": 0.67}, "V": {"effective_coordination_number": 3.95, "oxygen_bond_angstrom": 1.727, "share_of_its_oxygens_on_Si": 0.0, "share_of_its_oxygens_on_Hf": 0.89}}, "Si_O_Si_bridges": 43, "oxygens_on_one_Si": 10, "O_O_bonds": 0}, "structure_from_the_learned_potentials": {"cell_angstrom": [10.5, 10.5, 28.0], "elements": "O Si O Si O O O O O O Si O Si O O O O Si O Si O O O Si O O Si O O O O Si Si Si O O Si O Si O O O O O O O Si Si Si O Si O Si Si O Si O O O O Si O Si Si O O O O O O Si O O Hf O O Hf Hf Hf Hf O Hf O O Hf O Hf Hf Hf Hf O Hf O O O Hf O O Hf Hf O O O O O O O O O O O Hf Hf O O O O O Hf O Hf Hf O Hf Hf O O O Hf O O O O O O O Hf O O O O O O O O O O Ge O V O V O Ge O O O", "tags": "0111001110100100101001000110011000001110001100011101000001111011111110112112122221121222211112211221122221221212112122212112111222211211111212111111111111111", "positions_angstrom": [[3.092, 1.121, 7.66], [0.83, 7.784, 12.788], [5.42, 5.987, 9.797], [7.311, 0.054, 10.697], [2.183, 6.984, 5.869], [3.866, 6.94, 7.909], [1.46, 2.331, 9.557], [9.924, 8.137, 9.876], [1.462, 1.177, 11.84], [9.058, 6.115, 8.578], [2.073, 10.247, 11.317], [5.565, 9.463, 7.502], [1.804, 0.98, 8.625], [0.031, 5.597, 10.51], [3.583, 2.873, 5.846], [0.832, 9.074, 6.507], [8.684, 1.33, 10.852], [8.568, 6.41, 7.068], [2.055, 10.286, 9.683], [7.041, 9.083, 8.063], [3.903, 4.361, 8.143], [2.99, 5.035, 16.764], [1.005, 6.893, 8.18], [4.42, 4.039, 6.629], [9.868, 6.897, 6.178], [7.806, 6.953, 10.857], [7.686, 3.673, 14.098], [9.535, 0.22, 5.499], [8.294, 2.97, 8.129], [10.178, 3.059, 11.696], [3.538, 10.133, 11.926], [8.001, 0.454, 6.032], [0.483, 0.132, 6.234], [3.167, 1.306, 6.055], [6.786, 10.088, 5.294], [8.024, 4.979, 6.445], [2.614, 5.365, 11.707], [6.417, 5.807, 12.363], [5.273, 5.337, 13.448], [7.524, 7.674, 7.31], [7.779, 2.079, 5.853], [0.487, 0.898, 7.681], [7.052, 9.236, 9.658], [9.707, 2.302, 17.503], [7.997, 10.326, 7.561], [5.934, 3.531, 6.835], [3.774, 6.914, 6.265], [7.862, 2.487, 9.651], [1.218, 2.623, 11.143], [1.192, 8.977, 11.747], [7.532, 3.424, 6.777], [5.29, 8.019, 11.479], [3.947, 5.738, 9.016], [5.308, 9.598, 5.905], [4.627, 8.132, 5.553], [0.841, 7.464, 6.656], [4.285, 0.281, 5.487], [6.754, 1.314, 9.635], [6.175, 0.164, 11.867], [8.411, 9.583, 11.607], [9.203, 1.873, 12.413], [4.343, 5.45, 5.801], [10.379, 6.666, 9.307], [6.126, 6.734, 11.049], [7.827, 3.861, 10.495], [1.74, 6.469, 12.494], [2.093, 3.841, 11.679], [2.827, 5.824, 10.158], [7.814, 2.507, 12.961], [1.712, 0.873, 5.422], [8.953, 8.169, 11.172], [8.607, 4.865, 13.499], [3.688, 2.979, 20.699], [1.047, 8.153, 16.19], [4.659, 4.142, 18.344], [8.888, 8.226, 22.654], [4.782, 8.033, 15.817], [10.185, 2.974, 22.282], [2.274, 8.227, 21.181], [4.937, 2.975, 22.284], [6.409, 9.975, 20.892], [5.928, 0.86, 17.139], [7.808, 7.769, 18.986], [8.937, 6.474, 20.696], [10.278, 2.175, 15.488], [8.888, 1.228, 22.654], [10.185, 6.474, 22.282], [10.186, 9.974, 22.283], [7.522, 1.225, 21.178], [4.746, 4.164, 16.17], [2.636, 8.342, 19.088], [8.272, 3.814, 17.643], [4.956, 6.195, 14.774], [8.937, 9.974, 20.696], [3.639, 8.228, 22.657], [8.889, 5.116, 11.581], [1.621, 9.955, 16.899], [3.639, 4.732, 22.658], [2.273, 4.728, 21.182], [2.937, 6.381, 18.328], [9.643, 8.383, 17.055], [0.829, 4.725, 22.704], [3.639, 1.228, 22.656], [8.888, 4.727, 22.655], [1.16, 6.477, 20.893], [0.501, 3.6, 14.466], [8.939, 2.975, 20.696], [6.082, 8.224, 22.702], [1.449, 2.971, 16.613], [6.41, 2.974, 20.893], [9.981, 4.551, 18.714], [4.936, 9.974, 22.283], [2.97, 10.159, 18.322], [8.37, 3.12, 15.489], [6.081, 1.225, 22.705], [7.323, 4.822, 19.157], [1.159, 2.975, 20.895], [1.16, 9.977, 20.894], [7.523, 4.725, 21.178], [1.977, 1.332, 19.062], [2.272, 1.226, 21.182], [9.657, 6.624, 18.636], [6.582, 4.733, 16.671], [7.522, 8.226, 21.179], [6.72, 6.415, 17.984], [3.276, 4.051, 14.561], [1.175, 5.985, 15.268], [3.688, 9.976, 20.698], [4.936, 6.474, 22.282], [6.409, 6.475, 20.891], [3.688, 6.478, 20.698], [5.096, 2.217, 16.08], [4.679, 1.155, 18.802], [0.83, 8.225, 22.706], [0.935, 8.409, 14.234], [9.876, 1.186, 13.692], [0.908, 3.068, 18.552], [6.782, 7.856, 16.351], [2.122, 4.638, 19.139], [0.83, 1.224, 22.706], [4.619, 9.8, 17.032], [6.081, 4.724, 22.704], [8.625, 5.886, 17.16], [6.854, 2.29, 18.412], [0.972, 6.842, 17.87], [4.982, 9.091, 14.121], [9.756, 7.367, 12.37], [5.195, 2.797, 19.221], [4.837, 6.896, 17.748], [1.84, 4.476, 15.383], [6.058, 4.023, 14.118], [8.207, 8.933, 16.186], [2.955, 7.657, 16.405], [5.048, 9.477, 12.447], [4.063, 5.265, 12.393], [8.587, 8.986, 14.656], [7.671, 0.053, 16.595]]}, "structure_after_r2SCAN": {"cell_angstrom": [10.5, 10.5, 28.0], "elements": "O Si O Si O O O O O O Si O Si O O O O Si O Si O O O Si O O Si O O O O Si Si Si O O Si O Si O O O O O O O Si Si Si O Si O Si Si O Si O O O O Si O Si Si O O O O O O Si O O Hf O O Hf Hf Hf Hf O Hf O O Hf O Hf Hf Hf Hf O Hf O O O Hf O O Hf Hf O O O O O O O O O O O Hf Hf O O O O O Hf O Hf Hf O Hf Hf O O O Hf O O O O O O O Hf O O O O O O O O O O Ge O V O V O Ge O O O", "tags": "0111001110100100101001000110011000001110001100011101000001111011111110112112122221121222211112211221122221221212112122212112111222211211111212111111111111111", "positions_angstrom": [[3.092, 1.121, 7.66], [0.833, 7.758, 12.746], [5.433, 5.938, 9.762], [7.277, 0.012, 10.693], [2.183, 6.984, 5.869], [3.866, 6.94, 7.909], [1.481, 2.327, 9.541], [9.914, 8.112, 9.876], [1.569, 1.165, 11.824], [9.058, 6.115, 8.578], [2.096, 10.206, 11.303], [5.565, 9.463, 7.502], [1.804, 0.98, 8.625], [0.016, 5.558, 10.5], [3.583, 2.873, 5.846], [0.832, 9.074, 6.507], [8.717, 1.238, 10.729], [8.568, 6.41, 7.068], [2.069, 10.274, 9.668], [7.041, 9.083, 8.063], [3.903, 4.361, 8.143], [2.972, 4.69, 16.627], [1.005, 6.893, 8.18], [4.42, 4.039, 6.629], [9.868, 6.897, 6.178], [7.803, 6.917, 10.847], [7.698, 3.452, 14.023], [9.535, 0.22, 5.499], [8.294, 2.97, 8.129], [10.188, 2.955, 11.642], [3.536, 9.985, 11.935], [8.001, 0.454, 6.032], [0.483, 0.132, 6.234], [3.167, 1.306, 6.055], [6.786, 10.088, 5.294], [8.024, 4.979, 6.445], [2.63, 5.345, 11.674], [6.463, 5.65, 12.293], [5.309, 5.12, 13.352], [7.524, 7.674, 7.31], [7.779, 2.079, 5.853], [0.487, 0.898, 7.681], [7.038, 9.212, 9.649], [9.709, 1.921, 17.365], [7.997, 10.326, 7.561], [5.934, 3.531, 6.835], [3.774, 6.914, 6.265], [7.854, 2.435, 9.638], [1.244, 2.591, 11.131], [1.135, 8.991, 11.734], [7.532, 3.424, 6.777], [5.3, 7.916, 11.48], [3.947, 5.738, 9.016], [5.308, 9.598, 5.905], [4.627, 8.132, 5.553], [0.841, 7.464, 6.656], [4.285, 0.281, 5.487], [6.703, 1.302, 9.66], [6.141, 0.083, 11.865], [8.387, 9.54, 11.603], [9.242, 1.73, 12.304], [4.343, 5.45, 5.801], [10.381, 6.645, 9.314], [6.142, 6.651, 11.032], [7.834, 3.796, 10.499], [1.809, 6.496, 12.437], [2.05, 3.852, 11.656], [2.818, 5.827, 10.132], [7.845, 2.324, 12.855], [1.712, 0.873, 5.422], [8.946, 8.13, 11.175], [8.603, 4.684, 13.486], [3.658, 2.573, 20.574], [1.04, 7.824, 16.126], [4.626, 3.732, 18.197], [8.858, 7.819, 22.528], [4.766, 7.717, 15.752], [10.155, 2.568, 22.156], [2.244, 7.821, 21.055], [4.907, 2.569, 22.158], [6.379, 9.569, 20.766], [5.891, 0.51, 16.983], [7.792, 7.372, 18.874], [8.908, 6.068, 20.57], [10.292, 1.866, 15.369], [8.858, 0.821, 22.528], [10.155, 6.068, 22.156], [10.156, 9.568, 22.157], [7.492, 0.818, 21.052], [4.726, 3.807, 16.04], [2.6, 7.939, 18.973], [8.262, 3.433, 17.528], [4.966, 5.922, 14.692], [8.907, 9.567, 20.571], [3.609, 7.821, 22.532], [8.866, 5.062, 11.588], [1.612, 9.598, 16.856], [3.609, 4.325, 22.532], [2.243, 4.322, 21.056], [2.912, 5.999, 18.212], [9.599, 8.02, 16.905], [0.8, 4.319, 22.578], [3.609, 0.822, 22.531], [8.859, 4.32, 22.529], [1.13, 6.07, 20.767], [0.473, 3.325, 14.357], [8.909, 2.569, 20.57], [6.052, 7.818, 22.576], [1.441, 2.657, 16.475], [6.38, 2.568, 20.767], [9.955, 4.152, 18.609], [4.906, 9.568, 22.157], [2.98, 9.774, 18.26], [8.375, 2.814, 15.374], [6.051, 0.818, 22.579], [7.28, 4.413, 19.033], [1.13, 2.569, 20.769], [1.13, 9.571, 20.768], [7.493, 4.318, 21.053], [1.969, 0.951, 18.942], [2.242, 0.82, 21.057], [9.643, 6.219, 18.53], [6.557, 4.361, 16.539], [7.492, 7.819, 21.053], [6.696, 6.025, 17.88], [3.264, 3.77, 14.394], [1.21, 5.714, 15.075], [3.658, 9.57, 20.573], [4.906, 6.068, 22.156], [6.379, 6.068, 20.766], [3.659, 6.072, 20.572], [5.073, 1.863, 15.907], [4.672, 0.777, 18.683], [0.801, 7.819, 22.58], [0.928, 8.307, 14.216], [9.9, 0.953, 13.53], [0.901, 2.681, 18.426], [6.772, 7.47, 16.252], [2.098, 4.246, 19.007], [0.801, 0.818, 22.58], [4.6, 9.442, 16.963], [6.051, 4.318, 22.578], [8.605, 5.495, 17.057], [6.832, 1.906, 18.262], [0.94, 6.442, 17.733], [5.007, 8.898, 14.113], [9.767, 7.304, 12.345], [5.194, 2.411, 19.099], [4.817, 6.532, 17.651], [1.836, 4.19, 15.232], [6.062, 3.775, 13.974], [8.164, 8.564, 16.047], [2.945, 7.311, 16.303], [5.055, 9.36, 12.46], [4.099, 5.162, 12.298], [8.514, 8.609, 14.504], [7.623, -0.315, 16.456]]}, "run_times": ["melt and quench of 2 cells with the learned potential PET-MAD, 64 runs (157 atoms): 1,964 to 4,456 s each on 4 vCPUs (AMD EPYC, Intel Xeon).", "r²SCAN relaxation, 128 runs (157 atoms): 90 to 927 s each on 16 vCPUs (AMD EPYC, Intel Xeon).", "HSE06 single point, 4 runs (157 atoms): 409 to 701 s each on 16 vCPUs (AMD EPYC)."]}